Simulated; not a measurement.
{"formula": "BiPO4", "space_group": "P2_1/c", "property": "Seebeck coefficient against doping and temperature", "of": {"carriers": "holes"}, "method": {"name": "Boltzmann equation at a constant relaxation time, on HSE06's bands with spin–orbit coupling, as our own script fitted them to its levels and r²SCAN's", "program": "The DFT code and BoltzTraP2 26.3.1", "known_error": "In our only tests with gaps over 1 eV in r²SCAN, on three oxides and TiCoSb, whose gaps reach 2.2 eV, it fell short of all 14 measured coefficients, typically by a third."}, "notes": ["BoltzTraP2 interpolated the bands from 232 k-points that symmetry leaves distinct, and misses further points near the edges by about 2 meV.", "Each mass is that of one parabolic band with as many holes and the same conductivity or Seebeck coefficient.", "The values without an axis are for grains of all orientations side by side. In so low a symmetry the axes are the conductivity's principal ones, which are found anew at each doping and temperature.", "While one sign of carrier conducts, the coefficient depends on how the relaxation time changes with energy, and not on its length. The second set of values has scattering in proportion to the density of states, which in doped crystals missed measurements by more, nearly always falling short, and sometimes had the wrong sign.", "Doping only moves the Fermi level in the static crystal's bands, which is crude at 10²¹ per cm³. Phonon drag and polarons are left out, and whether the crystal can be so doped or so heated isn't calculated.", "The remaining notes are on the crystal's structure and ground state.", "With spin–orbit coupling a gap in r²SCAN is usually too narrow, so it needn't be nearer the real one than the gap without."], "caution": "Some of these results are doubtful; see the notes after them.", "values": {"net_doping_per_cm3": [1e+18, 1e+19, 1e+20, 1e+21], "seebeck_coefficient_microvolt_per_K": {"300 K": [648, 450, 262, 124], "600 K": [770, 571, 375, 192], "900 K": [821, 623, 425, 232]}, "seebeck_coefficient_with_scattering_by_density_of_states_microvolt_per_K": {"300 K": [562, 365, 173, 26], "600 K": [676, 478, 283, 111], "900 K": [751, 553, 356, 174]}, "seebeck_coefficient_by_axis_microvolt_per_K": {"best conducting": {"300 K": [628, 431, 241, 99], "600 K": [739, 540, 344, 162], "900 K": [793, 594, 397, 206]}, "second": {"300 K": [674, 477, 289, 147], "600 K": [798, 600, 403, 216], "900 K": [845, 647, 449, 254]}, "third": {"300 K": [693, 496, 308, 159], "600 K": [808, 610, 413, 222], "900 K": [842, 644, 445, 246]}}, "conductivity_over_relaxation_time_1e18_per_ohm_m_s": {"300 K": [0.012, 0.12, 1.2, 9.2], "600 K": [0.0083, 0.083, 0.81, 7.2], "900 K": [0.0064, 0.064, 0.63, 5.9]}, "conductivity_over_relaxation_time_by_axis_1e18_per_ohm_m_s": {"best conducting": {"300 K": [0.023, 0.23, 2.2, 14], "600 K": [0.013, 0.13, 1.2, 10], "900 K": [0.0086, 0.086, 0.84, 7.4]}, "second": {"300 K": [0.0082, 0.082, 0.82, 7.8], "600 K": [0.0071, 0.071, 0.71, 6.8], "900 K": [0.0062, 0.062, 0.62, 6.0]}, "third": {"300 K": [0.005, 0.05, 0.5, 5.4], "600 K": [0.0049, 0.049, 0.49, 4.8], "900 K": [0.0044, 0.044, 0.44, 4.2]}}, "fermi_level_below_the_valence_band_top_eV": {"300 K": [-0.13, -0.07, 0.0, 0.08], "600 K": [-0.33, -0.21, -0.09, 0.04], "900 K": [-0.56, -0.38, -0.2, -0.01]}, "conductivity_mass_in_electron_masses": {"300 K": [2.3, 2.3, 2.4, 3.1], "600 K": [3.4, 3.4, 3.5, 3.9], "900 K": [4.4, 4.4, 4.4, 4.8]}, "seebeck_mass_in_electron_masses": {"300 K": [3.3, 3.3, 3.5, 4.7], "600 K": [4.2, 4.2, 4.3, 4.5], "900 K": [4.2, 4.2, 4.2, 4.2]}, "highest_power_factor_over_relaxation_time_1e10_W_per_m_K2_s": {"300 K": 14, "600 K": 27, "900 K": 32}, "doping_at_that_power_factor_per_cm3": {"300 K": 1e+21, "600 K": 1e+21, "900 K": 1e+21}, "seebeck_coefficient_at_that_power_factor_microvolt_per_K": {"300 K": 124, "600 K": 192, "900 K": 232}, "gap_of_these_bands_eV": 4.62}, "structure": {"cell": {"a": 6.486, "b": 6.966, "c": 8.172, "beta": 126.43}, "sites": [["Bi", "4e", 0.1979, 0.1429, 0.2858], ["P", "4e", 0.315, 0.6623, 0.2018], ["O", "4e", 0.1418, 0.6577, 0.6233], ["O", "4e", 0.1814, 0.5067, 0.2393], ["O", "4e", 0.3542, 0.6014, 0.0376], ["O", "4e", 0.4072, 0.2042, 0.1155]], "relaxed_in": "r²SCAN", "starting_structure": "a calculated one from the Materials Project"}, "ground_state": {"method": "r²SCAN", "program": "dft", "energy_above_hull_meV_per_atom": 0, "magnetic_order": "none"}, "notes_on_the_results": {"notes": ["The bands are r²SCAN's, corrected by a fit to HSE06's own levels at 48 k-points. Near the edges the fit misses a point that is left out of it by about 10 meV, on average.", "The bands have a gap of 4.62 eV, against a gap of 3.74 eV in r²SCAN with spin–orbit coupling.", "Within 0.3 eV of their top, the valence bands have maxima at the zone-boundary point k = (0.5, 0, 0) (one valley), at the zone-boundary point k = (0.5, 0.5, −0.5) (one valley, 0.12 eV lower) and at a point near k = (0.27, 0.25, −0.07) (4 valleys, 0.16 eV lower). Here k is in the reciprocal axes of the conventional cell. Valleys with a barrier of under 15 meV between them count as one.", "The highest power factor is sought among the dopings of 10¹⁷ to 10²¹ per cm³ that give the coefficient the carriers' own sign, and leave the Fermi level within 0.5 eV of the gap. At 300, 600 and 900 K it is still rising at one of those limits.", "The remaining notes are on the crystal's structure and ground state.", "Without spin–orbit coupling, a wide gap in r²SCAN of an oxide of Bi is typically within about 10% of the measured edge of absorption."]}, "run_times": {"this_property": ["r²SCAN+SOC single point with band energies, 6 runs (24 atoms, 36 k-points): from 26 s (bands at 6 k-points) to 99 s (bands at 83 k-points) on 16 vCPUs (Intel Xeon), summing to 5.4 min.", "Gaussian-process model of a hybrid's correction to the bands, 4 runs: 2 to 3 s each on 4 vCPUs (AMD EPYC), summing to 9 s.", "HSE06+SOC single point with band energies, 4 runs (24 atoms, 12 k-points, light settings): from 87 s (bands at 9 k-points) to 1.9 min (bands at 12 k-points) on 32 vCPUs (Intel Xeon), summing to 7.0 min.", "BoltzTraP2, band interpolation and Boltzmann transport (24 atoms, 16 bands, 232 irreducible k-points): 5 s on 4 vCPUs (AMD EPYC).", "BoltzTraP2, band interpolation and search for valleys (24 atoms, 16 bands, 232 irreducible k-points): 2 s on 4 vCPUs (AMD EPYC).", "Together these used 5.2 vCPU-hours."]}}